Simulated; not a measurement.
{"formula": "SrMoF5", "space_group": "C2/c", "property": "effective masses", "method": {"name": "r²SCAN+U without spin–orbit coupling or phonons, as the bare bands' conductivity masses, averaged over each edge's carriers at 300 K", "program": "The DFT code and BoltzTraP2 26.3.1"}, "notes": ["A carrier's mass is the harmonic mean over directions.", "The distance to the next band is the least at one k-point, among the states within 0.1 eV of the edge.", "The moments are held in their order, which a real crystal may have lost at 300 K. Another order, even of nearly the same energy, can halve or double a heavy mass.", "Values are capped at 50 mₑ. A heavier mass is only rough, and the interpolation's noise can make it far too light.", "These masses can depend strongly on the U, and with the same U two codes differed by a quarter in one of our tests. Real carriers in such a crystal may hop as small polarons, which are left out.", "Coordinates of k are in the reciprocal axes of the conventional cell.", "The remaining notes are on the crystal's structure and ground state.", "The gap in r²SCAN+U may be too narrow, but a U on Mo or W can also open a gap in a crystal that is really a metal.", "r²SCAN+U can choose the wrong magnetic order, or give one to a crystal that really has none."], "caution": "Some of these results are doubtful; see the notes after them.", "values": {"electron_mass_mₑ": 1.4, "electron_masses_by_direction_mₑ": {"along c": 0.52, "along b": 6.0, "normal to the bc plane": "over 50"}, "electron_density_of_states_mass_mₑ": 5.3, "effective_density_of_conduction_states_at_300_K_per_cm3": 3.1e+20, "conduction_bottom_at": "zone-boundary point k = (1, 0, 0)", "distance_to_the_next_conduction_band_of_its_spin_eV": 0.28, "hole_mass_mₑ": "over 50", "hole_masses_by_direction_mₑ": {"along b": 35, "along a": 42, "normal to the ab plane": "over 50"}, "hole_density_of_states_mass_mₑ": 22, "effective_density_of_valence_states_at_300_K_per_cm3": 2.6e+21, "valence_top_at": "zone-boundary point k = (1, 0, −0.5)", "distance_to_the_next_valence_band_of_its_spin_eV": 0.19}, "structure": {"cell": {"a": 9.641, "b": 6.959, "c": 8.064, "beta": 114.65}, "sites": [["Sr", "4e", 0, 0.4585, 0.25], ["Mo", "4a", 0, 0, 0], ["F", "4e", 0, 0.0852, 0.25], ["F", "8f", 0.0093, 0.2951, 0.9726], ["F", "8f", 0.231, 0.0209, 0.6187]], "relaxed_in": "r²SCAN+U (U = 2.7 eV on Mo)", "starting_structure": "a guess, made by putting other elements into a known structure and scaling its cell"}, "ground_state": {"method": "r²SCAN+U", "program": "dft", "energy_above_hull_meV_per_atom": 25, "magnetic_order": "antiferromagnetic"}, "notes_on_the_results": {"notes": ["Electrons, whose edge lies at the zone-boundary point k = (1, 0, 0): 0.52 mₑ along c, 5.96 along b and 520 normal to the bc plane, with a harmonic mean of 1.44. Their density-of-states mass, with all bands and valleys, is 5.31 mₑ. At the edge's own wavevector, the next band of its spin lies 0.71 eV higher. Among the states within 0.1 eV of the edge, that vertical distance falls to about 0.28 eV.", "The valence band comes within 0.02 eV of its top at the zone-boundary point k = (1, 0, 0) too.", "Holes, whose edge lies at the zone-boundary point k = (1, 0, −0.5): 35.1 mₑ along b, 41.9 along a and 2800 normal to the ab plane, with a harmonic mean of 57. Their band comes within 0.02 eV of that edge at the zone-boundary point k = (1, 0, 0), where the gap counts as direct. Their density-of-states mass, with all bands and valleys, is 22.2 mₑ. At the edge's own wavevector, the next band of its spin lies 0.25 eV lower. Among the states within 0.1 eV of the edge, that vertical distance falls to about 0.19 eV.", "The remaining notes are on the crystal's structure and ground state.", "In rougher runs, whose k-points may differ, another magnetic order has nearly the lowest one's energy, and a gap in r²SCAN+U that is about 0.5 eV narrower."], "on_the_method": {"known_error": "We have no test on magnets or on bands as narrow as its holes', whose masses depend strongly on the functional and the U, and whose real carriers often hop as small polarons."}}, "run_times": {"this_property": ["r²SCAN+U single point with band energies, 5 runs (14 atoms, 180 k-points, spin-polarised): from 29 s (bands at 123 k-points) to 72 s (bands at 320 k-points) on 16 vCPUs (AMD EPYC), summing to 4.3 min.", "BoltzTraP2, band interpolation and Boltzmann transport (14 atoms, 8 bands, 658 irreducible k-points): 14 s on 4 vCPUs (AMD EPYC).", "Together these used 70 vCPU-minutes."]}}